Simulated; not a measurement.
{"formula": "KPaVO4", "space_group": "Imma", "property": "magnetic ground state among collinear orders", "method": {"name": "r²SCAN+U (U = 1 eV on V)", "program": "dft", "known_error": "On oxides and halides with a U in our tests, it told rightly whether a magnet has a net moment or is an antiferromagnet in 158 of 184, missed measured ordered moments by 0.3 μB on average, and gave an order to 10 of 11 that really have none."}, "notes": ["The moments are spins alone, and a site's is that within a sphere whose radius is about 0.4 of its atom's shortest bond.", "The values with spin–orbit coupling rest on a further run, with no atom moved and the spins started along c. All the others leave it out.", "Few compounds of Pa have been made, so a missing competing phase is likelier than usual.", "In our tests on oxides, the gap in r²SCAN with a U missed measured ones by 0.5 eV on average, and was about as often too wide as too narrow.", "With spin–orbit coupling a gap in r²SCAN+U is usually too narrow, so it needn't be nearer the real one than the gap without."], "caution": "Some of these results are doubtful; see the notes after them.", "structure": {"cell": {"a": 6.942, "b": 7.257, "c": 8.787}, "sites": [["K", "4e", 0, 0.25, 0.6273], ["Pa", "4a", 0, 0, 0], ["V", "4c", 0.25, 0.25, 0.25], ["O", "8h", 0, 0.0587, 0.234], ["O", "8i", 0.1911, 0.25, 0.005]], "relaxed_in": "r²SCAN+U (U = 1 eV on V)", "starting_structure": "a calculated one from the Alexandria database"}, "values": {"magnetic_order": "antiferromagnetic", "kind_of_order_is_decided_in_this_method": true, "net_moment_μB_per_formula_unit": 0.0, "site_moments_μB": {"V": [2.22, -2.22]}, "with_spin_orbit": {"sizes_of_spin_moments_μB": {"V": 2.22}}, "without_it_on_the_same_k_points": {"sizes_of_spin_moments_μB": {"V": 2.22}}, "list_of_orders": [{"order": "the ground state's order (spins opposed in all of the V–V pairs at 3.50 Å, all at 5.67 Å and none at 7.25 Å)", "energy_meV_per_magnetic_atom": -6.8}, {"order": "spins opposed in all of the V–V pairs at 3.50 Å, half at 5.67 Å and all at 7.25 Å", "energy_meV_per_magnetic_atom": -6.4}, {"order": "spins opposed in all of the V–V pairs at 3.50 Å, none at 5.67 Å and none at 7.25 Å", "energy_meV_per_magnetic_atom": -6.0}, {"order": "spins opposed in half of the V–V pairs at 3.50 Å, half at 5.67 Å and all at 7.25 Å", "energy_meV_per_magnetic_atom": -3.6}, {"order": "parallel spins", "energy_meV_per_magnetic_atom": 0}]}, "ground_state": {"method": "r²SCAN+U", "program": "dft", "energy_above_hull_meV_per_atom": 157}, "notes_on_the_results": {"notes": ["By their coarse meshes of k-points, the list's energies can be several meV off.", "Spins are opposed in all of the V–V pairs at 3.47 Å. The spins form alternating (101) layers, 2.7 Å apart.", "This is the lowest state found from nine collinear starts. The list's distances and energies, per V, are from rougher runs with fewer k-points, on the structure relaxed from parallel spins. With the two compared states relaxed and with the full k-points, this state lies 7.8 meV per V below parallel spins. The list leaves out further states, from −3.4 up."]}}